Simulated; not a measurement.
{"formula": "MnSn4Te5", "space_group": "I4", "property": "magnetic ground state among collinear orders", "method": {"name": "r²SCAN+rVV10", "program": "dft", "known_error": "On insulators without a U in our tests, it told rightly whether a magnet has a net moment or is an antiferromagnet in 124 of 135, missed measured ordered moments by 0.4 μB on average, and gave an order to 9 of 22 that really have none. Its competing phases and elements may have used one too. Put on one zero, their energies agreed within 0.13 meV per atom in nine of ten, but about one magnetic run in fifty ended in another state."}, "notes": ["The moments are spins alone, and a site's is that within a sphere whose radius is about 0.4 of its atom's shortest bond.", "The values with spin–orbit coupling rest on a further run, with no atom moved and the spins started along c. All the others leave it out."], "caution": "Some of these results are doubtful; see the notes after them.", "values": {"magnetic_order": "antiferromagnetic", "kind_of_order_is_decided_in_this_method": true, "net_moment_μB_per_formula_unit": 0.0, "site_moments_μB": {"Mn": [4.47, -4.47]}, "with_spin_orbit": {"sizes_of_spin_moments_μB": {"Mn": 4.48}}, "without_it_on_the_same_k_points": {"sizes_of_spin_moments_μB": {"Mn": 4.48}}, "list_of_orders": [{"order": "the ground state's order (spins opposed in all of the Mn–Mn pairs at 6.28 Å and half at 7.63 Å)", "energy_meV_per_magnetic_atom": -16.6}, {"order": "spins opposed in none of the Mn–Mn pairs at 6.28 Å and half at 7.63 Å", "energy_meV_per_magnetic_atom": -2.4}, {"order": "spins opposed in none of the Mn–Mn pairs at 6.28 Å and all at 7.63 Å", "energy_meV_per_magnetic_atom": -1.9}, {"order": "parallel spins", "energy_meV_per_magnetic_atom": 0}]}, "structure": {"cell": {"a": 9.836, "c": 6.28}, "sites": [["Mn", "2a", 0, 0, 0], ["Sn", "8c", 0.0987, 0.299, 0.5208], ["Te", "2a", 0, 0, 0.5327], ["Te", "8c", 0.0948, 0.2834, 0.0279]], "relaxed_in": "r²SCAN+rVV10", "starting_structure": "a calculated one from the Alexandria database"}, "ground_state": {"method": "r²SCAN+rVV10", "program": "dft", "energy_above_hull_meV_per_atom": 30}, "notes_on_the_results": {"notes": ["By their coarse meshes of k-points, the list's energies can be several meV off.", "Spins are opposed in all of the Mn–Mn pairs at 6.28 Å and in half at 7.63 Å. The spins form alternating (101) layers, 5.3 Å apart. The pairs that Te bridges at over 140° are Mn–Te–Mn at 6.28 Å (180°), all opposed. With its spins parallel, the net moment is 5.00 μB per formula unit, which counts the spin outside the spheres too.", "This is the lowest state found from four collinear starts. The list's distances and energies, per Mn, are from rougher runs with fewer k-points, on the structure relaxed from parallel spins. With the full k-points, and relaxed only where that promised a gain, this state lies 16.8 meV per Mn below parallel spins. Relaxing this order promised next to no gain, so its structure is the one to which the parallel start relaxed.", "The ground state's band edges weren't searched for again with spin–orbit coupling, so its gap with that may be too wide.", "Calculated moments can open a gap as narrow as this crystal's in one that is really a metal, as r²SCAN's do in TaSe₂, though a real gap may also be wider."]}}